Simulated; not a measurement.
{"material": "amorphous SiO₂/largely crystalline HfO₂ with an oxide layer of 75% Mg and 25% Ca", "family": "dipole layers between amorphous silica and largely crystalline hafnia", "design": {"dopant": "Mg", "codopant": "Ca", "share": 25}, "added_cations_1e14_per_cm2": {"Ca": 1.81, "Mg": 5.44}, "method": "Learned potentials made this structure. NEP89 quenched the two films, and PET-MAD relaxed them, and then, with every mass set to 25 u, melted the middle of the stack at 5000 K, held it at 3200 K for 4.5 ps, cooled it to 1400 K in 9 ps and then to 100 K, and relaxed it. r²SCAN at 500 eV (PAW, Γ point, dipole correction) then relaxed it for up to 12 steps, towards 0.12 eV/Å. Atoms tagged 0 stayed where the potentials put them, and those tagged 2 moved as one body. The undoped stacks' and crystalline oxides' values were calculated beforehand in the DFT code, with the same PAW files. A threshold shift is the vacuum step of a blank, which is the same stack with a layer of HfO₂, less this stack's.", "check_against_measurements": "This method missed its check: for six elements, differences between mean shifts were 0.32 V off, where 0.25 was allowed and predicting no change gives 0.44. That supports a large change's direction, and not its size. The other quantities are unchecked. No measured shift was compared for Ca.", "limits": "There is no silicon channel, gate metal or fixed charge, and the layer was put at the interface by hand. The potentials have no explicit long-range electrostatics. PET-MAD's energies favour large dipoles more than r²SCAN's do, so it probably exaggerates differences between layers. The slab's free faces can set its gap. The melt's height is fixed by an assumed volume for each oxide, which the added thickness mostly repeats.", "note": "This is one small glass. Its step scatters from glass to glass by 0.6 to 1.2 V, depending on the layer, so only the mean of many is a prediction. A state's shares are as the DFT code divides it among the atoms, and another division would give other shares.", "zero_of_the_shifts": "The blank only adds HfO₂ to HfO₂, which should shift nothing, yet its vacuum step lies 0.26 ± 0.05 V from that of the stack with no layer, for an unknown cause. So the zero of these shifts is unsure by about that much, and those from the blank were mostly more negative than the measured ones.", "threshold_shift_of_all_cells_V": {"mean": -0.391, "standard_error": 0.074, "cells": 128, "mean_from_the_stack_with_no_layer": -0.126}, "r2SCAN": {"vacuum_step_hafnia_less_silica_eV": -1.714, "slab_gap_eV": 3.976, "highest_filled_state_shares": {"Si": 0.0, "O": 0.94, "Hf": 0.04, "Mg": 0.01, "Ca": 0.0}, "lowest_empty_state_shares": {"Si": 0.0, "O": 0.4, "Hf": 0.6, "Mg": 0.0, "Ca": 0.0}, "threshold_shift_V": 0.24, "largest_force_left_eV_per_angstrom": 0.108, "dopants": {"Ca": {"effective_coordination_number": 4.8, "oxygen_bond_angstrom": 2.371, "share_of_its_oxygens_on_Si": 0.45, "share_of_its_oxygens_on_Hf": 0.55}, "Mg": {"effective_coordination_number": 3.82, "oxygen_bond_angstrom": 1.992, "share_of_its_oxygens_on_Si": 0.86, "share_of_its_oxygens_on_Hf": 0.43}}, "Si_O_Si_bridges": 38, "oxygens_on_one_Si": 20, "O_O_bonds": 0}, "structure_from_the_learned_potentials": {"cell_angstrom": [10.5, 10.5, 28.0], "elements": "Si Si O O O O O Si O O Si O O O Si O O O Si O O Si Si O O O O Si O O O O Si O Si O Si O Si O O O O O Si O Si Si Si O O Si Si O O O O O O Si O O O O O Si O Si Si O Si O O O O Hf O Hf Hf Hf O O O O O O Hf Hf Hf O O O Hf Hf Hf O O O O O Hf O O O O Hf Hf O O Hf O Hf O O O Hf Hf O O O Hf Hf O O Hf O Hf Hf O Hf O Hf O O O O O O O O O O O O Mg Mg Ca Ca O Mg Mg O O O Mg O O O O Mg", "tags": "0001110101000000110010010001101100011110110111111000000001011011000101102221221221121121121221121121222211112222121212121211112221221111111122221111111111111111", "positions_angstrom": [[7.484, 8.54, 6.103], [7.099, 0.85, 6.092], [1.597, 6.34, 5.761], [3.534, 9.749, 15.442], [4.532, 6.118, 11.605], [6.127, 8.946, 11.599], [4.735, 9.194, 8.77], [1.516, 7.854, 10.958], [6.748, 2.186, 5.225], [3.443, 2.263, 15.601], [2.865, 2.581, 6.228], [6.34, 3.605, 7.336], [8.898, 7.745, 6.15], [1.711, 3.65, 5.791], [1.023, 4.974, 6.402], [5.766, 0.5, 6.991], [10.277, 6.663, 13.392], [6.632, 1.187, 11.976], [5.43, 6.338, 5.866], [4.28, 2.982, 5.588], [5.468, 3.765, 11.899], [6.027, 9.98, 8.242], [9.657, 0.68, 7.922], [9.898, 2.637, 11.38], [5.428, 6.012, 7.482], [2.886, 7.628, 7.718], [1.308, 4.886, 8.004], [9.033, 5.657, 13.822], [1.256, 6.423, 10.281], [9.919, 5.189, 6.21], [6.677, 0.136, 9.568], [7.816, 5.863, 12.769], [6.574, 5.019, 8.118], [10.076, 2.051, 8.716], [5.82, 3.424, 5.795], [1.615, 3.002, 10.054], [6.935, 10.337, 11.175], [1.277, 1.659, 14.075], [1.075, 7.481, 13.916], [6.456, 7.503, 5.437], [3.868, 1.63, 10.202], [9.968, 4.569, 9.676], [7.07, 8.876, 7.651], [2.052, 7.582, 12.485], [5.016, 4.788, 10.743], [6.357, 5.016, 9.75], [0.006, 3.011, 9.946], [4.652, 8.54, 15.174], [9.332, 9.087, 10.3], [3.097, 2.569, 7.827], [2.08, 8.963, 5.631], [1.762, 10.338, 6.462], [2.645, 7.499, 6.113], [8.332, 1.097, 7.111], [2.472, 10.2, 7.906], [7.482, 9.965, 5.291], [10.321, 6.966, 8.161], [2.836, 8.55, 10.233], [4.007, 6.961, 5.424], [0.436, 5.737, 9.078], [4.01, 1.346, 13.429], [2.395, 1.121, 5.707], [9.502, 9.95, 8.938], [3.857, 4.25, 9.758], [0.201, 0.15, 6.791], [9.241, 6.435, 7.04], [7.943, 5.784, 7.731], [2.817, 2.22, 14.082], [3.154, 8.936, 8.639], [0.347, 8.919, 10.92], [3.124, 2.795, 9.444], [5.884, 4.93, 5.139], [5.585, 4.193, 20.845], [5.588, 7.693, 20.838], [8.113, 0.699, 21.039], [0.274, 7.527, 18.664], [8.11, 7.698, 21.036], [4.329, 0.693, 22.422], [5.569, 0.864, 18.699], [9.578, 4.195, 22.434], [2.859, 7.69, 21.029], [1.557, 5.954, 19.26], [4.193, 7.693, 16.53], [0.338, 0.706, 20.841], [9.449, 4.087, 13.692], [4.395, 5.748, 18.262], [4.33, 4.191, 22.427], [3.585, 5.586, 13.635], [2.686, 9.312, 17.335], [5.619, 2.445, 22.802], [4.196, 5.136, 15.369], [0.334, 4.193, 20.851], [9.579, 7.696, 22.423], [8.075, 6.209, 17.206], [0.507, 4.217, 18.739], [3.179, 2.439, 22.857], [1.12, 9.433, 19.028], [9.668, 5.676, 18.373], [0.37, 9.448, 22.785], [6.817, 2.446, 19.202], [1.747, 9.444, 21.318], [0.337, 7.692, 20.84], [2.863, 0.696, 21.031], [3.18, 9.441, 22.843], [7.095, 4.38, 17.17], [0.054, 0.801, 18.681], [5.811, 4.262, 18.684], [8.68, 6.02, 15.366], [8.429, 5.951, 22.855], [9.582, 0.697, 22.425], [5.59, 0.703, 20.843], [1.743, 2.443, 21.331], [6.033, 9.378, 15.187], [5.618, 9.444, 22.79], [3.742, 0.511, 17.92], [6.995, 5.946, 21.327], [2.75, 2.235, 17.46], [8.11, 4.196, 21.048], [4.424, 2.841, 18.344], [3.18, 5.946, 22.853], [5.412, 7.649, 18.639], [6.997, 9.448, 21.326], [1.605, 2.382, 19.223], [3.76, 8.675, 18.838], [7.782, 9.62, 16.814], [9.89, 2.693, 18.081], [4.328, 7.69, 22.417], [1.742, 5.94, 21.33], [8.432, 9.446, 22.854], [3.001, 5.932, 16.799], [0.369, 5.948, 22.802], [6.995, 2.447, 21.333], [1.286, 0.612, 17.004], [8.776, 0.231, 18.245], [6.458, 9.505, 19.03], [6.356, 0.839, 16.851], [6.828, 6.05, 19.213], [6.737, 7.687, 17.087], [9.196, 8.096, 17.547], [1.632, 7.502, 17.179], [8.431, 2.446, 22.861], [5.618, 5.944, 22.794], [0.371, 2.443, 22.804], [2.859, 4.192, 21.045], [7.395, 7.344, 11.624], [4.852, 1.896, 11.791], [7.803, 3.408, 12.073], [8.103, 2.297, 16.902], [8.605, 7.687, 10.225], [4.93, 0.685, 15.215], [0.44, 3.09, 12.984], [4.43, 7.614, 13.84], [8.926, 0.136, 15.62], [2.602, 3.735, 13.376], [0.332, 0.144, 15.08], [8.525, 10.014, 11.378], [1.915, 4.195, 17.215], [0.852, 8.859, 14.61], [2.047, 6.378, 14.709], [4.384, 8.112, 11.869]]}, "structure_after_r2SCAN": {"cell_angstrom": [10.5, 10.5, 28.0], "elements": "Si Si O O O O O Si O O Si O O O Si O O O Si O O Si Si O O O O Si O O O O Si O Si O Si O Si O O O O O Si O Si Si Si O O Si Si O O O O O O Si O O O O O Si O Si Si O Si O O O O Hf O Hf Hf Hf O O O O O O Hf Hf Hf O O O Hf Hf Hf O O O O O Hf O O O O Hf Hf O O Hf O Hf O O O Hf Hf O O O Hf Hf O O Hf O Hf Hf O Hf O Hf O O O O O O O O O O O O Mg Mg Ca Ca O Mg Mg O O O Mg O O O O Mg", "tags": "0001110101000000110010010001101100011110110111111000000001011011000101102221221221121121121221121121222211112222121212121211112221221111111122221111111111111111", "positions_angstrom": [[7.484, 8.54, 6.103], [7.099, 0.85, 6.092], [1.597, 6.34, 5.761], [3.48, 9.783, 15.198], [4.558, 6.146, 11.5], [6.137, 8.926, 11.533], [4.735, 9.194, 8.77], [1.505, 7.84, 10.91], [6.748, 2.186, 5.225], [3.434, 2.32, 15.364], [2.865, 2.581, 6.228], [6.34, 3.605, 7.336], [8.898, 7.745, 6.15], [1.711, 3.65, 5.791], [1.023, 4.974, 6.402], [5.766, 0.5, 6.991], [10.283, 6.568, 13.207], [6.632, 1.166, 11.973], [5.43, 6.338, 5.866], [4.28, 2.982, 5.588], [5.424, 3.766, 11.878], [6.027, 9.98, 8.242], [9.657, 0.68, 7.922], [9.852, 2.655, 11.35], [5.428, 6.012, 7.482], [2.886, 7.628, 7.718], [1.308, 4.886, 8.004], [8.999, 5.631, 13.67], [1.281, 6.403, 10.25], [9.919, 5.189, 6.21], [6.679, 0.153, 9.558], [7.81, 5.764, 12.579], [6.574, 5.019, 8.118], [10.076, 2.051, 8.716], [5.82, 3.424, 5.795], [1.608, 3.012, 10.064], [6.949, 10.322, 11.159], [1.247, 1.658, 13.892], [1.028, 7.437, 13.792], [6.456, 7.503, 5.437], [3.853, 1.605, 10.139], [9.959, 4.573, 9.663], [7.07, 8.876, 7.651], [2.048, 7.558, 12.418], [5.011, 4.78, 10.7], [6.373, 4.99, 9.744], [-0.0, 3.016, 9.934], [4.609, 8.581, 14.979], [9.315, 9.072, 10.268], [3.097, 2.569, 7.827], [2.08, 8.963, 5.631], [1.762, 10.338, 6.462], [2.645, 7.499, 6.113], [8.332, 1.097, 7.111], [2.472, 10.2, 7.906], [7.482, 9.965, 5.291], [10.321, 6.966, 8.161], [2.828, 8.556, 10.219], [4.007, 6.961, 5.424], [0.429, 5.731, 9.066], [3.934, 1.321, 13.221], [2.395, 1.121, 5.707], [9.496, 9.946, 8.921], [3.852, 4.243, 9.724], [0.201, 0.15, 6.791], [9.241, 6.435, 7.04], [7.943, 5.784, 7.731], [2.774, 2.231, 13.868], [3.154, 8.936, 8.639], [0.33, 8.889, 10.873], [3.106, 2.791, 9.429], [5.884, 4.93, 5.139], [5.509, 4.256, 20.546], [5.511, 7.756, 20.539], [8.037, 0.762, 20.74], [0.204, 7.591, 18.382], [8.034, 7.76, 20.737], [4.253, 0.756, 22.123], [5.519, 0.933, 18.405], [9.502, 4.258, 22.135], [2.783, 7.753, 20.73], [1.507, 6.003, 18.953], [4.141, 7.751, 16.337], [0.262, 0.769, 20.542], [9.379, 4.045, 13.709], [4.333, 5.814, 18.064], [4.254, 4.254, 22.129], [3.569, 5.597, 13.492], [2.62, 9.389, 17.094], [5.542, 2.508, 22.503], [4.178, 5.174, 15.218], [0.258, 4.256, 20.552], [9.503, 7.759, 22.124], [7.987, 6.274, 16.98], [0.433, 4.271, 18.44], [3.103, 2.502, 22.558], [1.055, 9.501, 18.75], [9.618, 5.743, 18.084], [0.294, 9.511, 22.486], [6.762, 2.514, 18.917], [1.671, 9.507, 21.019], [0.26, 7.755, 20.541], [2.787, 0.759, 20.733], [3.104, 9.504, 22.544], [7.037, 4.431, 16.88], [-0.013, 0.87, 18.389], [5.756, 4.313, 18.39], [8.597, 6.147, 15.142], [8.353, 6.014, 22.557], [9.506, 0.76, 22.127], [5.513, 0.766, 20.544], [1.667, 2.506, 21.032], [5.983, 9.426, 14.966], [5.542, 9.507, 22.491], [3.698, 0.583, 17.634], [6.919, 6.008, 21.028], [2.697, 2.295, 17.192], [8.034, 4.259, 20.749], [4.365, 2.906, 18.07], [3.104, 6.009, 22.555], [5.332, 7.718, 18.364], [6.921, 9.511, 21.027], [1.528, 2.444, 18.936], [3.714, 8.787, 18.596], [7.719, 9.668, 16.544], [9.845, 2.755, 17.739], [4.251, 7.753, 22.118], [1.666, 6.003, 21.031], [8.355, 9.51, 22.555], [2.92, 5.985, 16.625], [0.293, 6.011, 22.503], [6.918, 2.51, 21.034], [1.231, 0.662, 16.73], [8.716, 0.322, 17.942], [6.416, 9.578, 18.738], [6.308, 0.919, 16.567], [6.785, 6.106, 18.918], [6.658, 7.747, 16.818], [9.112, 8.163, 17.308], [1.574, 7.581, 16.931], [8.355, 2.509, 22.562], [5.542, 6.008, 22.495], [0.294, 2.506, 22.506], [2.783, 4.255, 20.746], [7.327, 7.262, 11.486], [4.873, 1.88, 11.677], [7.766, 3.373, 12.022], [8.069, 2.364, 16.54], [8.578, 7.684, 10.159], [4.896, 0.724, 14.979], [0.408, 3.146, 12.918], [4.399, 7.614, 13.684], [8.85, 0.164, 15.323], [2.543, 3.757, 13.197], [0.266, 0.143, 14.837], [8.535, 10.005, 11.356], [1.85, 4.239, 16.937], [0.757, 8.823, 14.45], [2.005, 6.352, 14.587], [4.37, 8.145, 11.744]]}, "run_times": ["melt and quench of 2 cells with the learned potential PET-MAD, 64 runs (160 atoms): 2,763 to 6,867 s each on 4 vCPUs (AMD EPYC).", "r²SCAN relaxation, 128 runs (160 atoms): 96 to 1,149 s each on 16 vCPUs (AMD EPYC, Intel Xeon).", "HSE06 single point, 4 runs (160 atoms): 396 to 776 s each on 16 vCPUs (AMD EPYC, Intel Xeon)."]}